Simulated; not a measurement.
{"formula": "La5Si3N", "space_group": "I4/mcm", "property": "Bader charges", "method": {"name": "r²SCAN, with Bader's analysis of the density", "program": "our DFT code", "known_error": "In our tests on over 100 crystals, our DFT code's and VASP's mean charges of an element differed by 0.01 e in the median, and by about 0.3 e at most, in perchlorates, where our DFT code's match a calculation with all the electrons."}, "notes": ["Sites are numbered by element in the order of the structure's list, and are given only where an element's atoms differ by 0.05 e or more.", "A Bader charge is not an oxidation state: in a salt it's usually smaller, and in an alloy it also counts how the atoms share the space.", "Our own script averages the atoms' charges, and gives any maximum of the density on a bond between two like atoms of a non-metal or metalloid to those atoms.", "The remaining notes are on the crystal's structure and ground state.", "r²SCAN can give a metal moments that are too large, or that the real one lacks, and can choose the wrong order."], "caution": "Some of these results are doubtful; see the notes after them.", "values": {"mean_charges_e": null}, "structure": {"cell": {"a": 8.077, "c": 14.627}, "sites": [["La", "4c", 0, 0, 0], ["La", "16l", 0.163, 0.663, 0.1506], ["Si", "4a", 0, 0, 0.25], ["Si", "8h", 0.389, 0.889, 0], ["N", "4b", 0, 0.5, 0.25]], "relaxed_in": "r²SCAN", "starting_structure": "a calculated one from the Alexandria database"}, "ground_state": {"method": "r²SCAN", "program": "our DFT code", "energy_above_hull_meV_per_atom": 20, "magnetic_order": "ferromagnetic"}, "notes_on_the_results": {"notes": ["A run for this analysis departs from the ground state's: a moment differs by 1.75 μB. So one of the two isn't converged, or they are in different states. For that reason its figures, which follow, don't count as the crystal's values.", "Bader charges, in e, as each element's mean: La +1.38, Si −1.74 and N −1.71.", "Where an element's atoms differ, their charges by site are: La1 +1.20, La2 +1.43, Si1 −2.02 and Si2 −1.60.", "The atoms' regions have mean volumes, in Å³, of: La 24.5, Si 33.2 and N 16.6."]}, "run_times": {"this_property": ["Our DFT code, r²SCAN single point with Bader charges, 2 runs (18 atoms, 200 k-points, spin-polarised): 75 to 99 s each on 16 vCPUs (AMD EPYC)."]}}